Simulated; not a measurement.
{"formula": "Sr3BiAs", "space_group": "P2_1/c", "property": "refractive index and optical absorption", "method": {"name": "r²SCAN with spin–orbit coupling, by independent particles, with the shift that would give HSE06's gap without the coupling, and without excitons, local fields or phonons", "program": "dft", "known_error": "In our tests it missed 15 measured gaps of compounds of Tl, Pb or Bi by 0.4 eV on average, mostly too low, and eight refractive indices were 4% too high."}, "notes": ["Each transition is smeared by 0.1 eV, which limits how well an onset is placed.", "The remaining notes are on the crystal's structure and ground state.", "With spin–orbit coupling a gap in r²SCAN+rVV10 is usually too narrow, so it needn't be nearer the real one than the gap without."], "caution": "Some of these results are doubtful; see the notes after them.", "structure": {"cell": {"a": 9.37, "b": 8.624, "c": 9.005, "beta": 99.28}, "sites": [["Sr", "4e", 0.0515, 0.0045, 0.2193], ["Sr", "4e", 0.2635, 0.1132, 0.5824], ["Sr", "4e", 0.3693, 0.7042, 0.4805], ["Bi", "4e", 0.4118, 0.0652, 0.2637], ["As", "4e", 0.059, 0.7172, 0.012]], "relaxed_in": "r²SCAN+rVV10", "starting_structure": "a calculated one from the Alexandria database"}, "values": {"refractive_index_at_long_wavelengths": 3.1, "electronic_permittivity": 9.6, "refractive_index_at_589_nm": 3.36, "refractive_index_at_589_nm_by_polarisation": {"at 11° from c": 3.08, "along b": 3.37, "at 21° from a": 3.6}, "birefringence_at_long_wavelengths": 0.052, "birefringence_at_589_nm": 0.526, "abbe_number": null, "onset_of_direct_absorption_at_1_per_μm_eV": 1.02, "onset_above_band_gap_eV": 0.3, "onset_of_direct_absorption_at_10_per_μm_eV": 1.51, "direct_absorption_at_589_nm_per_μm": 22, "efficiency_of_an_ideal_solar_cell_0.5_μm_thick_by_direct_absorption_percent": 20.0}, "ground_state": {"method": "r²SCAN+rVV10", "program": "dft", "energy_above_hull_meV_per_atom": 37, "magnetic_order": "none"}, "notes_on_the_results": {"notes": ["Every transition is moved up by 0.10 eV, which without the coupling would make the least direct gap 0.85 eV, as in HSE06. The coupling narrows r²SCAN's least direct gap by 0.09 eV, to 0.66 eV, which the shift makes 0.76 eV. It narrows r²SCAN's band gap by 0.12 eV, and the same change turns the 0.84 eV in HSE06 into 0.71 eV.", "Some polarisation reaches 1 per μm at 0.76 eV, but from 0.84 to 0.99 eV none does, and only at 1.07 eV do they all. The first polarisation lies along b and the last at 19° from a, 90° apart. In between, the strongest absorption falls back to 0.29 per μm, at 0.90 eV.", "Up to 8 eV, the mean ε₂, smoothed by 0.1 eV, has a peak of 9.2 at 2.4 eV.", "Light of 589 nm lies above the direct gap, so the index there is the real part of a complex one, which we haven't tested and which can change fast with the wavelength. The mean index doesn't rise from 656 nm to 486, where it is 3.42 and 3.07, so it has no Abbe number.", "Sunlight (AM1.5G) offers 59.9 mA/cm² above the band gap of 0.71 eV, of which a film 500 nm thick on a mirror, with no reflection at its front, absorbs 50.0. With only the radiative loss of a perfect absorber with that gap, a film's efficiency would be 20.0%.", "Without the coupling, by the same functional and shift, absorption would reach 1 per μm at 1.11 eV, which is 0.27 eV above its band gap of 0.84 eV; the spread between polarisations would be 0.57 eV; at 589 nm the absorption would be 26 per μm and the index 3.55; a film's efficiency would be 21.9%.", "A weaker band lies below the main absorption, and the onset at 1 per μm may be either's.", "The remaining notes are on the crystal's structure and ground state.", "The crystal lies 37 meV per atom above another structure of this formula, one built by analogy with a form of Ca₃BiAs, in space group Pmmn.", "Spin–orbit coupling narrows the gap in r²SCAN+rVV10 little, if at all. In our tests on such compounds of Pb, Bi or Po, that gap was typically 20 to 30% narrower than HSE06's, which may itself be too wide."]}, "run_times": {"this_property": ["r²SCAN single point (20 atoms, 18 k-points): 18 s on 4 vCPUs (AMD EPYC).", "r²SCAN single point (20 atoms, 60 k-points): 17 s on 16 vCPUs (AMD EPYC).", "r²SCAN single point with band energies, 2 runs (20 atoms, 36 k-points): 20 s (bands at 16 k-points) and 37 s (bands at 88 k-points) on 16 vCPUs (AMD EPYC).", "HSE06 single point with band energies (20 atoms, 18 k-points, bands at 8 k-points): 42 s on 32 vCPUs (AMD EPYC).", "r²SCAN+SOC single point with band energies (20 atoms, 24 k-points, with a search for the band edges over many further k-points): 36 s on 16 vCPUs (AMD EPYC).", "r²SCAN+SOC ground state and band symmetries (20 atoms, 4×4×4 k-mesh): 10 min on 16 vCPUs (AMD EPYC).", "r²SCAN+SOC single point with independent-particle optics (20 atoms, 24 k-points, 192-point k-mesh for the optics, 604 bands): 10 min on 16 vCPUs (AMD EPYC).", "r²SCAN single point with independent-particle optics, 2 runs (20 atoms, 302 bands): 70 s (24 k-points, 192-point k-mesh for the optics) and 71 s (54 k-points, k·p interpolation between the k-points) on 16 vCPUs (AMD EPYC).", "Together these used 6.9 vCPU-hours."]}}